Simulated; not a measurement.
{"formula": "Sc2AgAl2", "space_group": "P4/mbm", "property": "electric field gradients and quadrupole couplings", "method": {"name": "r²SCAN", "program": "dft", "known_error": "In our tests on 74 crystals, 83 quadrupole couplings of various elements lay typically 10% from the measured ones, and within 25% four times in five, though small ones can be far off."}, "notes": ["The gradients are for atoms at rest. Vzz is the tensor's principal value of largest size. A coupling is the size of eQVzz/h, for the isotope's tabulated quadrupole moment Q (Stone, IAEA, INDC(NDS)-0833, 2021)."], "caution": "Some of these results are doubtful; see the notes after them.", "values": {"sites": {"Sc": {"Vzz_1e21_V_per_m2": -2.94, "asymmetry": 0.27, "isotope": "45Sc", "quadrupole_coupling_size_MHz": 15.7, "highest_NQR_line_MHz": 3.33}, "Ag": {"Vzz_1e21_V_per_m2": 2.88, "asymmetry": 0.0}, "Al": {"Vzz_1e21_V_per_m2": -1.81, "asymmetry": 0.35, "Vzz_axis": "along c", "isotope": "27Al", "quadrupole_coupling_size_MHz": 6.43, "highest_NQR_line_MHz": 1.88}}}, "structure": {"cell": {"a": 6.733, "c": 4.326}, "sites": [["Sc", "4g", 0.1651, 0.6651, 0], ["Ag", "2b", 0, 0, 0.5], ["Al", "4h", 0.3636, 0.8636, 0.5]], "relaxed_in": "r²SCAN", "starting_structure": "a calculated one from the Alexandria database"}, "ground_state": {"method": "r²SCAN", "program": "dft", "energy_above_hull_meV_per_atom": 49, "magnetic_order": "none"}, "notes_on_the_results": {"notes": ["By Löwdin's projections, Al's p orbital along the axis of Vzz holds 1.04 electrons, and the two across it 0.85 each on average. These counts move charge from anions to cations, so they compare only between sites with like neighbours, and to about 0.03 electron. In our tests an imbalance of under 0.2 electron followed the gradient poorly.", "At Sc and Ag, a coarser mesh of k-points may change the gradient by up to a quarter, or by 0.04 × 10²¹ V/m² where it is small."]}, "run_times": {"this_property": ["r²SCAN single point with electric field gradients, 2 runs (10 atoms): 8 s (1,872 k-points) and 8 s (980 k-points) on 16 vCPUs (AMD EPYC).", "r²SCAN single point (10 atoms, 432 k-points): 20 s on 4 vCPUs (AMD EPYC).", "Together these used 5.6 vCPU-minutes."]}}